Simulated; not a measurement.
{"formula": "LiB(OH)4", "space_group": "Pbca", "property": "elastic stiffness", "method": {"name": "r²SCAN, from the stresses under strains of about 1% with the atoms relaxed, at 0 K", "program": "dft", "known_error": "In our tests of r²SCAN on semiconductors and insulators without moments, the bulk modulus was typically 6% from the measured one (167 crystals), and the shear modulus 4%, mostly too high (57)."}, "notes": ["The constants are the independent ones, in Voigt's notation, with x along a and y in the plane of a and b.", "The first three moduli are a polycrystal's, as Hill's means of Reuss's and Voigt's bounds, and they give the sound speeds and the Debye temperature. The hydrostatic bulk modulus is a single crystal's, in the limit of zero pressure. The minimum conductivity is Cahill's estimate of what vibrations alone would carry in the same solid fully disordered, at high temperature, and isn't the crystal's.", "An elastically stable crystal can still have unstable vibrations.", "The remaining notes are on the crystal's structure and ground state.", "The gap in r²SCAN is typically 20 to 30% too narrow, by our tests."], "values": {"bulk_modulus_GPa": 41.3, "shear_modulus_GPa": 25.6, "young_modulus_GPa": 63.6, "poisson_ratio": 0.24, "elastically_stable": true, "elastic_constants_GPa": {"C11": 79.9, "C12": 21.4, "C13": 36.8, "C22": 59.8, "C23": 23.6, "C33": 75.4, "C44": 20.8, "C55": 42.0, "C66": 25.6}, "density_g_per_cm3": 1.87, "hydrostatic_bulk_modulus_GPa": 40.5, "bulk_modulus_bounds_GPa": [40.5, 42.1], "shear_modulus_bounds_GPa": [24.6, 26.6], "universal_anisotropy_index": 0.45, "bulk_over_shear_modulus": 1.61, "young_moduli_along_x_y_z_GPa": [60.1, 50.8, 55.0], "linear_compressibilities_along_x_y_z_per_TPa": [6.37, 11.9, 6.43], "longitudinal_sound_speed_km_per_s": 6.34, "transverse_sound_speed_km_per_s": 3.7, "mean_sound_speed_km_per_s": 4.1, "debye_temperature_K": 621, "minimum_lattice_thermal_conductivity_W_per_m_K": 2.0}, "measured": ["Measured: density 1.8 g/cm³ (298 K)."], "structure": {"cell": {"a": 7.851, "b": 8.479, "c": 9.143}, "sites": [["Li", "8c", 0.1295, 0.1259, 0.1982], ["H", "8c", -0.0128, 0.6141, 0.7551], ["H", "8c", 0.0797, 0.2157, 0.9264], ["H", "8c", 0.1048, 0.5343, 0.0871], ["H", "8c", 0.139, 0.6077, 0.4658], ["B", "8c", 0.1716, 0.6622, 0.9076], ["O", "8c", 0.0667, 0.6921, 0.429], ["O", "8c", 0.0738, 0.5578, 0.8123], ["O", "8c", 0.162, 0.2079, 0.8455], ["O", "8c", 0.2085, 0.5797, 0.0458]], "relaxed_in": "r²SCAN", "starting_structure": "a measured one from the Crystallography Open Database"}, "ground_state": {"method": "r²SCAN", "program": "dft", "energy_above_hull_meV_per_atom": 0, "magnetic_order": "none"}, "run_times": {"this_property": ["r²SCAN relaxation in a fixed cell for the elastic constants, 7 runs (80 atoms, 36 k-points): from 19 s to 90 s (both of those: 6 steps) on 16 vCPUs, summing to 6.2 min."]}}